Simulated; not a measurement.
{"formula": "YAg3S3", "space_group": "R-3", "property": "electronic permittivity and Born charges", "method": {"name": "HSE06 perturbation theory, with the ions held, on the structure from r²SCAN", "program": "dft", "known_error": "In our tests of HSE06 on 19 crystals without moments, the electronic permittivity was typically 2% from the measured one, and at worst 35% too low."}, "notes": ["The indices and the reflectance, at normal incidence, hold well below the gap and above the vibrations, and the polarisability is by Clausius and Mossotti's relation. A single permittivity is a mean over directions, and the single index and the reflectance follow from the mean electronic permittivity. The principal indices are listed lowest first, and the birefringence is their spread.", "Tensors have x along a and y in the plane of a and b, and a Born tensor is that of the atom at its site's listed position, with a row for each direction of the field.", "The structure's stability wasn't tested in HSE06.", "The remaining notes are on the crystal's structure and ground state.", "r²SCAN puts Cu's and Ag's filled d levels too high, so such a compound's gap is typically 0.6 to 1.1 eV too narrow, and can close."], "caution": "Some of these results are doubtful; see the notes after them.", "structure": {"cell": {"a": 7.231, "c": 19.926}, "sites": [["Ag", "18f", 0.0065, 0.2448, 0.1162], ["Y", "6c", 0, 0, 0.3368], ["S", "18f", 0.0065, 0.388, 0.9207]], "relaxed_in": "r²SCAN", "starting_structure": "a calculated one from the Alexandria database"}, "values": {"electronic_permittivity": 6.82, "refractive_index": 2.61, "principal_refractive_indices": [2.579, 2.628, 2.628], "birefringence": 0.049, "reflectance_below_the_gap": 0.199, "electronic_polarisability_Å3_per_formula_unit": 23.7, "electronic_permittivity_tensor": [[6.91, 0, 0], [0, 6.91, 0], [0, 0, 6.65]], "born_charges_e": [{"site": "Ag", "mean": 1.16, "tensor": [[1.26, 0.11, 0.08], [0.09, 1.06, 0.04], [-0.04, 0.22, 1.16]]}, {"site": "Y", "mean": 4.18, "tensor": [[4.04, -0.01, 0], [0.01, 4.04, 0], [0, 0, 4.46]]}, {"site": "S", "mean": -2.55, "tensor": [[-2.73, -0.25, 0.41], [-0.23, -2.28, -0.59], [0.45, -0.44, -2.65]]}]}, "ground_state": {"method": "r²SCAN", "program": "dft", "energy_above_hull_meV_per_atom": 31, "magnetic_order": "none"}, "notes_on_the_results": {"notes": ["Those differ slightly, which adds to the error of any difference between the runs, and can by itself fail a check.", "The field's first k-mesh was too coarse, so HSE06's response is from a finer one.", "The remaining notes are on the crystal's structure and ground state.", "The crystal's relaxation moved far from the starting structure."]}, "run_times": {"this_property": ["HSE06 single point (14 atoms, 16 k-points): 23 s on 16 vCPUs (Intel Xeon).", "HSE06 DFPT permittivity and Born charges with their ground state (14 atoms, 16 k-points): 12 min on 16 vCPUs (Intel Xeon).", "r²SCAN DFPT permittivity and Born charges with their ground state (14 atoms, 16 k-points): 34 s on 16 vCPUs (AMD EPYC).", "r²SCAN DFPT permittivity and Born charges with their ground state (14 atoms, 4×4×4 k-mesh, further k-points of its own for the field's response): 62 s on 16 vCPUs (AMD EPYC).", "HSE06 DFPT permittivity and Born charges with their ground state (14 atoms, 4×4×4 k-mesh, further k-points of its own for the field's response): 4.5 min on 32 vCPUs (Intel Xeon).", "Together these used 6.1 vCPU-hours."]}}